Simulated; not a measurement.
{"formula": "Ba3Si5", "space_group": "Cmcm", "property": "optical response and colour of a metal", "method": {"name": "r²SCAN", "program": "dft", "known_error": "In our tests on 21 metals, its reflectance near 633 nm missed the measured one by 4 percentage points in the median, but by 19 to 28 in copper, TiN and AuAl₂, and in an earlier test by 38 in VN."}, "notes": ["The spectrum is that of independent particles, without local fields or spin–orbit coupling. The free electrons' damping isn't calculated, but taken as 0.1 eV. The transitions between bands are smeared by 0.1 eV, and their lifetimes, which would smooth peaks and dips, are left out.", "A reflectance is a flat surface's at normal incidence, and the colour is that of its mirror reflection in daylight. They and ε are means over polarisations. The film is free-standing and has that mean ε, and the sunlight is AM1.5G. The sphere is far smaller than the wavelength, and a value for a range is a mean over photon energy. The dip is the lowest clear local minimum from 390 to 750 nm, and its place is only rough.", "The lowest plasmon is taken as the first energy at which ε₁ rises through zero with an ε₂ under 2, or under 5 if that zero is sharp. The strongest peak of energy loss can lie far higher. Over 8 eV ε₁ often grazes zero, so the plasmon can be many eV wide, and another zero could have counted. Its energy hasn't been tested against measurement."], "structure": {"cell": {"a": 10.197, "b": 8.612, "c": 10.22}, "sites": [["Ba", "4c", 0, 0.1592, 0.25], ["Ba", "8e", 0.2881, 0, 0], ["Si", "4c", 0, 0.5832, 0.25], ["Si", "8f", 0, 0.2077, 0.5816], ["Si", "8g", 0.1711, 0.7838, 0.25]], "relaxed_in": "r²SCAN", "starting_structure": "a calculated one, made by putting other elements into a structure from the Materials Project or the Crystallography Open Database and relaxing it with the learned potential PET-OMat"}, "values": {"unscreened_plasma_energy_of_free_electrons_eV": 2.21, "least_unscreened_plasma_energy_over_polarisations_eV": 2.07, "polarisation_of_plasmon_and_onset": "along c", "lowest_plasmon_eV": 11.56, "interband_onset_eV": null, "reflectance_percent": {"450 nm": 36, "550 nm": 36, "633 nm": 33, "650 nm": 33}, "permittivity_at_633_nm": {"ε1": 6.6, "ε2": 8.4}, "dip_in_reflectance": {"wavelength_nm": 630, "reflectance_percent": 33}, "interband_ε2": {"0.5 eV": 15, "0.75 eV": 18, "1 eV": 13, "1.25 eV": 12, "1.5 eV": 11, "2 eV": 8.3, "3 eV": 10, "5 eV": 9.6}, "colour_CIELAB": {"L*": 66, "a*": -3, "b*": -1, "C*": 3}, "sunlight_absorbed_by_an_opaque_piece_percent": 61, "daylight_through_a_10_nm_film_percent": 41, "width_of_hyperbolic_range_eV": 0.0, "absorption_of_a_small_sphere_in_water_um2_per_um3": {"400 to 700 nm": 13, "700 to 1350 nm": 7.4}, "mean_interband_ε2_from_800_to_2500_nm": 14}, "ground_state": {"method": "r²SCAN", "program": "dft", "energy_above_hull_meV_per_atom": 2, "magnetic_order": "none"}, "notes_on_the_results": {"notes": ["The free electrons' plasma energy is 2.21 eV (2.2 along a, 2.1 along b and 2.3 along c). The plasmon is given for light polarised along c, where the crystal conducts best. That polarisation's ε₁ first rises through zero at 0.53 eV, but with an ε₂ of 14 that is too damped to count as a plasmon. The lowest zero that is sharp, or has little loss, is the plasmon at 11.56 eV.", "Up to 8 eV, the mean ε₂ of the transitions between bands has a local peak of 13 at 3.7 eV. For light polarised along c, the ε₂ of the transitions between bands is already over 1 at 0.3 eV, the lowest energy that is looked at, so no onset is given. A clear window, in which it stays under 1 just above the plasmon, is looked for only where the plasmon lies under 5 eV.", "At 633 nm, depending on the polarisation, it reflects 34% along a, 32% along b and 33% along c, a contrast of 2 points.", "The absorption of a small sphere of it in water has no strong, clear peak between 0.5 and 5 eV, but rises to 55 μm² per μm³ by 5 eV. The sphere's plasmon needs ε₁ near −3.5 and a small ε₂.", "From 4.23 eV to 4.60 eV, ε₁ is negative for one polarisation and positive for another, and that is the widest of several such stretches. But to count as hyperbolic it has to be larger in size than ε₂ in both, and no such range is 0.05 eV wide. Within that stretch it comes nearest at 4.48 eV, where ε is −1.3 + 11i along a, 1.7 + 11i along b and −0.67 + 11i along c."]}, "run_times": {"this_property": ["r²SCAN single point with independent-particle optics (16 atoms, 144 k-points, 72-point k-mesh for the optics, 203 bands, k·p interpolation between the k-points): 37 s on 16 vCPUs (AMD EPYC)."]}}